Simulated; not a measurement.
{"formula": "Tl2CdCl2F2", "space_group": "I4/mmm", "property": "band gap", "method": {"name": "HSE06, without phonons or spin–orbit coupling, but for the values that name the coupling", "program": "dft", "known_error": "In our tests on 150 semiconductors to which it gave 1 to 4 eV, HSE06 missed the measured gap by 0.3 eV on average, and was up to about 1 eV too narrow in ionic ones."}, "notes": ["HSE06's band edges were sought on its k-mesh, at points where the ground state's bands lie at or near their edges, and where its own levels pointed to a narrower gap. So a place that symmetry doesn't fix is usually taken from those bands, and is only rough.", "The change that spin–orbit coupling makes to the gap is from HSE06 made self-consistent with it.", "In our tests on five halides of Tl or Pb, HSE06's gap with the coupling was 0.4 to 1.0 eV narrower than the measured one.", "Coordinates of k are in the reciprocal axes of the conventional cell."], "values": {"band_gap_eV": 3.74, "gap_type": "indirect", "valence_top_at": "zone-boundary point k = (0.5, 0, 0.5)", "conduction_bottom_at": "zone-boundary point k = (0, 0, 1)", "least_direct_gap_eV": 4.42, "least_direct_gap_at": "near k = (0.5, 0, 0)", "band_gap_with_spin_orbit_eV": 3.64, "least_direct_gap_with_spin_orbit_eV": 4.22}, "structure": {"cell": {"a": 4.531, "c": 15.75}, "sites": [["Tl", "4e", 0, 0, 0.3715], ["Cd", "2a", 0, 0, 0], ["Cl", "4e", 0, 0, 0.1642], ["F", "4c", 0, 0.5, 0]], "relaxed_in": "r²SCAN", "starting_structure": "a calculated one from the Alexandria database"}, "ground_state": {"method": "r²SCAN", "program": "dft", "energy_above_hull_meV_per_atom": 0, "band_gap_eV": 3.17, "band_gap_with_spin_orbit_eV": 3.06, "magnetic_order": "none"}, "run_times": {"this_property": ["HSE06 single point with band energies, 2 runs (7 atoms, 32 k-points): 10 s (bands at 3 k-points) and 11 s (bands at 1 k-point) on 16 vCPUs (Intel Xeon).", "HSE06+SOC single point with band energies (7 atoms, 32 k-points, bands at 1 k-point): 25 s on 16 vCPUs (AMD EPYC).", "Together these used 12 vCPU-minutes."]}}